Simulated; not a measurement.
{"formula": "Zn2Sn2SbAs3", "space_group": "C2", "property": "second-order optical susceptibility", "method": {"name": "r²SCAN perturbation theory to third order, for the electrons at low frequency with the ions held, on the structure from r²SCAN+rVV10", "program": "The DFT code, with our own scripts for the figures over directions", "known_error": "The error of these figures isn't known, since our tests against measurement counted no such run."}, "notes": ["The response has local fields but no excitons, and keeps r²SCAN's own gap, which is about 0.2 eV on its k-mesh, though a mesh can miss the band edges.", "If spin–orbit coupling, which this response leaves out, makes the real gap narrower than r²SCAN's is without it, the electrons' response is probably larger, and if it closes or inverts the gap these values don't hold.", "The remaining notes are on the crystal's structure and ground state.", "The ground state's two gaps alone don't show whether spin–orbit coupling has inverted the bands.", "With spin–orbit coupling a gap in r²SCAN+rVV10 is usually too narrow, unless the bands are inverted, so it needn't be nearer the real one than the gap without."], "caution": "Some of these results are doubtful; see the notes after them.", "values": {"powder_d_pm_per_V": null, "largest_d_with_pump_and_harmonic_polarised_alike_pm_per_V": null}, "structure": {"cell": {"a": 13.328, "b": 5.943, "c": 5.956, "beta": 116.46}, "sites": [["Zn", "4c", 0.1314, 0, 0.8672], ["Sn", "4c", 0.1276, 0.4761, 0.3874], ["Sb", "2a", 0, 0.7682, 0], ["As", "2b", 0, 0.2106, 0.5], ["As", "4c", 0.2498, 0.7372, 0.7707]], "relaxed_in": "r²SCAN+rVV10", "starting_structure": "a calculated one from the Open Quantum Materials Database"}, "ground_state": {"method": "r²SCAN+rVV10", "program": "dft", "energy_above_hull_meV_per_atom": 14, "magnetic_order": "none"}, "notes_on_the_results": {"notes": ["This run failed a check, so its figures are only in these notes, as calculated, and aren't given as values. In r²SCAN+rVV10 the gap is only 0.17 eV, under our limit of 0.3 eV, below which a response of third order may be far off. In r²SCAN+rVV10 the least direct gap is only 0.17 eV, under our limit of 0.7 eV, below which a response of third order depends strongly on the gap, and may not be converged.", "d = χ⁽²⁾/2 in pm/V, with x along a, y along b and z normal to both: d₁₆ = −519, d₁₄ = +324, d₂₃ = +180, d₂₂ = −83.8, and symmetry gives the rest.", "Kurtz and Perry's root mean square over orientations, as for a powder, is 441 pm/V. With the pump and its harmonic polarised alike, d reaches 762 pm/V, at θ = 73° from z and φ = 142° from x.", "The electrons' refractive index at low frequency is 3.773 for light polarised at θ = 18° from z and φ = 0° from x; 3.898 along b; 4.092 at θ = 72° from z and φ = 180° from x (x lies along a, and z is normal to a and b). Miller's ratio, the powder's d over the cube of the mean susceptibility of 14.4, is 0.148 pm/V. The run bounds its own numerical error at 3.05 pm/V in an entry of d.", "The remaining notes are on the crystal's structure and ground state.", "In r²SCAN+rVV10, a gap as narrow as this crystal's is often half the real one, or less."]}, "run_times": {"this_property": ["r²SCAN DFPT Raman tensors and χ⁽²⁾ with their ground state (8 atoms, 4×4×4 k-mesh, 8×8×8 k-mesh for the density and further k-points of its own for the field's response): 32 min on 16 vCPUs (AMD EPYC)."]}}